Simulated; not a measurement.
{"formula": "Am2ZrTiO6", "space_group": "I4/m", "property": "relaxed structure and formation energy", "method": {"name": "r²SCAN+U (U = 1.4 eV on Ti)", "program": "dft", "known_error": "On oxides and halides with a U in our tests, it missed measured formation enthalpies by 0.03 eV per atom and volumes by 1% on average."}, "notes": ["DFT took every step of the relaxation. No distortion of lower symmetry was looked for, except any that an order of spins or orbitals brings, so the crystal may be unstable against one.", "The hull is built from a list of measured and predicted phases of these elements, in the same method. Most of those were relaxed by a learned potential and then loosely by DFT, which in a few left the potential's cell as it was.", "The energies of the metals with a U, and of O₂, F₂ and Cl₂, each have a shift that is fitted to measured formation enthalpies.", "The density takes Am's mass number as 243.", "A label such as O1 counts that element's sites, in the structure's order.", "Nearly all the compounds of Am from which the hull is built are copies of like elements' compounds, so a missing competing phase is likelier than usual.", "A partly filled 5f shell has several states in r²SCAN, and a calculation can end in one that is up to 0.1 eV per atom above the lowest, with another gap and another ranking of the magnetic orders. In our tests against measurement, r²SCAN bound trivalent americium too weakly, by about 0.8 eV for each Am atom, and tetravalent by 0.4. So it can make americium divalent where it really isn't.", "The moments on americium are the spins alone, without the orbital moment. In trivalent americium, the usual kind, the orbital moment cancels the spin, so americium may really have no moment.", "Americium has no stable isotope, so this crystal is radioactive.", "r²SCAN+U can choose the wrong magnetic order, or give one to a crystal that really has none."], "caution": "Some of these results are doubtful; see the notes after them.", "values": {"formation_energy_eV_per_atom": -3.414, "energy_above_hull_meV_per_atom": 27, "band_gap_eV": 0.0, "states_at_fermi_level_per_eV_per_atom": 0.08, "unenhanced_sommerfeld_coefficient_mJ_per_K2_per_mol_of_atoms": 0.19, "density_g_per_cm3": 9.3, "volume_Å3_per_atom": 12.87, "magnetic_order": "ferromagnetic", "kind_of_order_is_decided_in_this_method": false, "net_moment_μB_per_formula_unit": 14.0, "formation_energy_with_spin_orbit_eV_per_atom": -3.39, "band_gap_with_spin_orbit_eV": 0.0, "states_at_fermi_level_with_spin_orbit_per_eV_per_atom": null, "dimensions_of_bonding": 3, "is_polar": false, "nearest_neighbours_Å": {"Ti–O": 1.99, "Zr–O": 2.09, "Am–O": 2.55}, "neighbours": {"Am": "12 O (4 at 2.55, 4 at 2.81 and 4 at 3.18 Å) [distorted AmO₁₂ cuboctahedron]", "Zr": "6 O at 2.09 Å [ZrO₆ octahedron]", "Ti": "6 O at 1.99 Å [TiO₆ octahedron]", "O1": "1 Ti at 1.99 Å, 1 Zr at 2.09 Å (Ti–O–Zr 180°) and 4 Am at 2.81 Å", "O2": "1 Ti at 1.99 Å, 1 Zr at 2.09 Å (Ti–O–Zr 154°) and 4 Am (2 at 2.55 and 2 at 3.18 Å)"}, "shortest_distances_of_other_pairs_Å": {"Am–Zr": 3.47, "Am–Ti": 3.47, "Am–Am": 3.97, "Zr–Ti": 3.97}, "lowest_mixture_of_other_formulas": [{"formula": "AmTiO3", "space_group": "Pnma", "share_of_atoms": 0.5, "formation_energy_eV_per_atom": -3.351, "structure_is_by_analogy": true}, {"formula": "AmZrO3", "space_group": "Pnma", "share_of_atoms": 0.5, "formation_energy_eV_per_atom": -3.531, "structure_is_by_analogy": true}], "energy_above_that_mixture_meV_per_atom": 27}, "structure": {"cell": {"a": 5.618, "c": 8.156}, "sites": [["Am", "4d", 0, 0.5, 0.25], ["Zr", "2a", 0, 0, 0], ["Ti", "2b", 0, 0, 0.5], ["O", "4e", 0, 0, 0.256], ["O", "8h", 0.1992, 0.3145, 0]], "relaxed_in": "r²SCAN+U (U = 1.4 eV on Ti)", "before_relaxation": {"source": "a guess, made by putting other elements into another crystal's structure, with its cell estimated from like compounds, by learned potentials and a fit to DFT's volumes", "space_group": "I4/m", "cell": {"a": 5.674, "c": 8.186}, "sites": [["Am", "4d", 0, 0.5, 0.25], ["Zr", "2a", 0, 0, 0], ["Ti", "2b", 0, 0, 0.5], ["O", "4e", 0, 0, 0.2562], ["O", "8h", 0.2002, 0.3133, 0]]}}, "notes_on_the_results": {"notes": ["The values with spin–orbit coupling rest on a further run, with no atom moved and the spins started along c. All the others leave it out. With Pa to Cm we haven't tested the coupling's effect on the formation energy against measurement, and it can differ much between functionals and between programs. The states vary steeply with energy near the Fermi level, so their average can be far from the density at that level itself.", "The states at the Fermi level are averaged over about 0.1 eV. Its bands overlap so little that this average may be what gives it most of them, so they and the Sommerfeld coefficient are only rough.", "Through its 12 O, Am shares faces with 6 Am, 4 Zr and 4 Ti, and corners with 12 Am. Through its 6 O, Zr shares faces with 8 Am, and corners with 6 Ti. Through its 6 O, Ti shares faces with 8 Am, and corners with 6 Zr.", "The formation energy is relative to distorted double hcp Am (antiferromagnetic in r²SCAN, unlike the real metal), ω-Zr (not its usual form), Ti's fitted energy and O₂'s fitted energy.", "Another structure of this formula, one built by analogy with a form of Eu₂ZrTiO₆, in space group Fm-3m, lies 41 meV per atom above the crystal.", "The relaxed crystal is itself among the listed phases, one built by analogy with a form of Sr₂ZrTiO₆.", "The magnetic order is undecided, since the lowest states are too close to rank with confidence.", "The gap depends on the order: in r²SCAN+U and on the same k-points, another state, with opposed spins and no net moment, has a gap of 0.21 eV.", "Occupations of the d shells' natural orbitals, out of 1 for each spin, with U = 1.4 eV on Ti: Ti, majority 0.28 × 3, 0.27, 0.21 and minority 0.26 × 2, 0.13, 0.12 × 2.", "The electrons with a U may settle in several states, and this is the lowest that a search found in this cell.", "Any gap is under 0.05 eV, as the valence and conduction bands touch or nearly do. r²SCAN puts the filled 5f levels of americium too high and the empty ones too low, which can close a gap, and then makes its magnetic order unreliable.", "With spin–orbit coupling it has no gap, as the valence and conduction bands, of both spins together, overlap by at least 0.11 eV. Without it there is none, as they touch.", "The crystal comes out as a metal with its U, which suits insulators: a U favours moments, and an order of charges or orbitals that would open a gap can be missed."]}, "run_times": {"relaxation_and_ground_state": ["r²SCAN+U single point, 12 runs (10 atoms, spin-polarised): from 15 s (4×4×4 k-mesh, light settings) to 58 s (6×6×6 k-mesh, light settings) on 4 vCPUs (Intel Xeon), summing to 6.5 min.", "r²SCAN+U single point, 9 runs (spin-polarised): from 14 s (20 atoms, 100 k-points, light settings) to 6.9 min (40 atoms, 216 k-points) on 16 vCPUs, summing to 12 min.", "r²SCAN+U search for the lowest filling of the orbitals, 2 runs (10 atoms, 3×3×3 k-mesh, spin-polarised, light settings): 8 to 61 s each on 4 vCPUs (Intel Xeon).", "r²SCAN+U relaxation, 3 runs (spin-polarised): from 21 s (10 atoms, 5×5×5 k-mesh, 4 steps) to 4.0 min (40 atoms, 36 k-points, 4 steps) on 16 vCPUs (Intel Xeon), summing to 5.2 min.", "r²SCAN+U single point with band energies, 5 runs (10 atoms, 864 k-points, spin-polarised): from 33 s (bands at 5 k-points) to 80 s (bands at 392 k-points) on 16 vCPUs (Intel Xeon), summing to 4.0 min.", "r²SCAN+U single point with density of states (10 atoms, 5×5×5 k-mesh, 10×10×10 k-mesh for the density of states, spin-polarised): 13 s on 16 vCPUs (Intel Xeon).", "r²SCAN+U+SOC single point with density of states (10 atoms, 5×5×5 k-mesh, 10×10×10 k-mesh for the density of states): 1.9 min on 16 vCPUs (Intel Xeon).", "r²SCAN+U+SOC single point with band energies (10 atoms, 5×5×5 k-mesh, bands at 15 k-points): 89 s on 16 vCPUs (Intel Xeon).", "Together these used 7.1 vCPU-hours."]}}